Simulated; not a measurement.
{"formula": "LaPd2As2", "space_group": "I4/mmm", "property": "relaxed structure and ground state", "method": {"name": "BEEF-vdW", "program": "VASP 6.6.1", "in_general": "The crystal is relaxed with density functional theory in VASP, a plane-wave PAW code, using BEEF-vdW, a nonlocal van der Waals functional that was trained on molecules, solids and surfaces, with spin. DFT starts from a learned potential's guess (PET-MAD or PET-OMat) where that lies near the starting structure, and from the starting structure too where the guess goes far. A few collinear magnetic orders are tried wherever a moment survives, and the relaxation keeps the starting symmetry unless such an order lowers it. All this is at 0 K, for perfectly ordered crystals, without zero-point energy, spin–orbit coupling or a Hubbard U. VASP gives the energies, forces and stresses, and our own optimiser moves the atoms and the cell, with the stress corrected for the finite cutoff."}, "values": {"volume_Å3_per_atom": 20.23, "density_g_per_cm3": 8.24, "formation_energy_eV_per_atom": -0.861, "band_gap_eV": 0.0, "magnetic_order": "none"}, "structure": {"cell": {"a": 4.375, "c": 10.569}, "sites": [["La", "2a", 0, 0, 0], ["Pd", "4d", 0, 0.5, 0.25], ["As", "4e", 0, 0, 0.3806]], "relaxed_in": "BEEF-vdW", "starting_structure": "a calculated one from the Materials Project", "before_relaxation": {"space_group": "I4/mmm", "cell": {"a": 4.33, "c": 10.443}, "sites": [["La", "2a", 0, 0, 0], ["Pd", "4d", 0, 0.5, 0.25], ["As", "4e", 0, 0, 0.3796]]}}, "notes_on_the_results": {"notes": ["Relaxed LaPd₂As₂: space group I4/mmm, 5 atoms in the primitive cell, 20.23 Å³ per atom, 8.24 g/cm³", "Neighbours: La has 8 As at 3.34 Å and 8 Pd at 3.43 Å [2 more As at 4.02 Å]. Pd has 4 As at 2.59 Å, 4 Pd at 3.09 Å and 4 La at 3.43 Å [PdAs₄ tetrahedron, angles 107 to 115°]. As has 1 As at 2.52 Å, 4 Pd at 2.59 Å and 4 La at 3.34 Å.", "Formation energy: −0.861 eV per atom, from double hcp La (space group P6_3/mmc), fcc Pd (space group Fm-3m, ferromagnetic in BEEF-vdW, unlike the real metal) and grey As (space group R-3m).", "Magnetism: no moments. No lower state came from starting with parallel spins.", "Band gap (BEEF-vdW): none, so it is a metal. The density of states at the Fermi level, averaged over about 0.1 eV, is 0.33 per eV per atom."]}, "run_times": {"this_calculation": ["VASP, BEEF-vdW single point, 4 runs (5 atoms): from 28 s (75 k-points, spin-polarised, light settings) to 60 s (512 k-points) on 16 vCPUs, summing to 2.7 min.", "The learned potential PET-OMat, finite-difference Hessian to precondition DFT's relaxation (5 atoms): 11 s on 4 vCPUs (AMD EPYC).", "VASP, BEEF-vdW relaxation (5 atoms, 200 k-points, 3 steps): 2.5 min on 16 vCPUs (AMD EPYC).", "VASP, BEEF-vdW single point with band energies (5 atoms, 512 k-points, bands at 128 k-points): 94 s on 16 vCPUs (AMD EPYC).", "Together these used 1.8 vCPU-hours."]}}